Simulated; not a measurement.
{"formula": "Hf2Mn3Si", "space_group": "C2/m", "property": "orbital make-up of the electronic states", "method": {"name": "r²SCAN, with Löwdin's projections of the states", "program": "our DFT code", "known_error": "In our tests on 61 crystals, our DFT code and VASP agreed within 0.05 eV on a centre and 1 point on a share nine times in ten, but another choice of orbitals often changes a share by 10 to 60% of itself, and typically moves a centre by 0.1 eV, or by 0.3 for an early metal's d and 0.7 for a metal's p."}, "notes": ["Our DFT code projects the states on free atoms' orbitals, made orthogonal by Löwdin's method, and our own script averages over energy, so counts and shares are approximate.", "A shell's centre is the mean energy of the middle 80% of its filled states, over all its element's atoms, and its marks are the means around their 10% and 90% points. Its count includes its share of the bonds, so a formally empty shell has one too.", "Energies are from the Fermi level, and states are counted down to −12 eV, or −17 for Hf 5d and Si 3p. A shell may have gaps between its marks, so its centre is a mean and needn't be a level. Weight in a distant band can pull a mark far out, and the centre too.", "Densities of states are of both spins, and are converged to about 5%, except beside narrow peaks and in dips. Those at the Fermi level are averaged over about 0.1 eV, so beside a steep edge they take in its tail.", "The rest of the states lies in shells that aren't named, such as most elements' outer s, or in no orbital, as between the atoms. Most metals' empty p shells aren't projected on, so their neighbours' counts and shares take in part of that weight.", "These states are calculated without spin–orbit coupling, which would split Hf 5d.", "The remaining notes are on the crystal's structure and ground state.", "r²SCAN can give a metal moments that are too large, or that the real one lacks, and can choose the wrong order."], "caution": "The crystal's structure or ground state is in some doubt; see the notes after the results.", "structure": {"cell": {"a": 8.543, "b": 5.103, "c": 5.025, "beta": 124.39}, "sites": [["Hf", "4i", 0.3774, 0, 0.6285], ["Mn", "2a", 0, 0, 0], ["Mn", "4e", 0.25, 0.25, 0], ["Si", "2c", 0, 0, 0.5]], "relaxed_in": "r²SCAN", "starting_structure": "a calculated one from the Alexandria database"}, "values": {"filled_shells": {"Hf 5d": {"electrons_per_atom": 3.2, "centre_eV": -2.04, "lower_mark_eV": -5.1, "upper_mark_eV": -0.4}, "Mn 3d": {"electrons_per_atom": 5.7, "centre_eV": -2.43, "lower_mark_eV": -4.0, "upper_mark_eV": -0.6}, "Si 3p": {"electrons_per_atom": 3.1, "centre_eV": -3.83, "lower_mark_eV": -5.9, "upper_mark_eV": -1.3}}, "states_at_the_fermi_level_per_eV_per_atom": 0.67, "mean_states_per_eV_per_atom_in_ranges_from_the_fermi_level": {"−1.5 to 0 eV": 0.98, "−0.3 to 0 eV": 0.8, "0 to 0.3 eV": 0.5, "0 to 1.5 eV": 0.85}, "shares_at_the_fermi_level_percent": {"Mn 3d": 49, "Hf 5d": 33, "Si 3p": 4, "the rest": 14}, "states_at_the_fermi_level_per_eV_per_atom_of_its_element": {"Hf 5d": 0.66, "Mn 3d": 0.66, "Si 3p": 0.15}}, "ground_state": {"method": "r²SCAN", "program": "our DFT code", "energy_above_hull_meV_per_atom": 60, "magnetic_order": "ferrimagnetic"}, "notes_on_the_results": {"notes": ["Within 1.5 eV of the Fermi level the density of states, per eV and atom and averaged over about 0.1 eV, is highest (1.21) at +0.80 eV. Within 1.5 eV of the Fermi level it is lowest (0.43) at +0.25 eV.", "The remaining notes are on the crystal's structure and ground state.", "Another structure of this formula, one built by analogy with a form of Hf₂Fe₃Si, in space group P6_3/mmc, lies 10 meV per atom below the crystal."]}, "run_times": {"this_property": ["Our DFT code, r²SCAN single point with density of states (6 atoms, 9×9×9 k-mesh, 16×16×16 k-mesh for the density of states, spin-polarised): 79 s on 16 vCPUs (AMD EPYC)."]}}